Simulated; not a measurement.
{"formula": "Rb6I5Br", "space_group": "C2/m", "property": "band gap", "method": {"name": "HSE06, without phonons or spin–orbit coupling, but for the values that name the coupling", "program": "dft"}, "notes": ["The change that spin–orbit coupling makes to the gap is from HSE06 made self-consistent with it."], "values": {"band_gap_eV": 4.93, "gap_type": "direct", "valence_top_at": "Γ", "conduction_bottom_at": "Γ", "least_direct_gap_eV": 4.93, "band_gap_with_spin_orbit_eV": 4.6, "least_direct_gap_with_spin_orbit_eV": 4.6}, "structure": {"cell": {"a": 8.855, "b": 15.332, "c": 8.851, "beta": 109.5}, "sites": [["Rb", "4i", 0.2603, 0, 0.7456], ["Rb", "8j", 0.2418, 0.339, 0.7429], ["I", "2a", 0, 0, 0], ["I", "4g", 0, 0.3293, 0], ["I", "4h", 0, 0.1659, 0.5], ["Br", "2d", 0, 0.5, 0.5]], "relaxed_in": "r²SCAN+rVV10", "starting_structure": "a calculated one from the Alexandria database"}, "ground_state": {"method": "r²SCAN+rVV10", "program": "dft", "energy_above_hull_meV_per_atom": 4, "band_gap_eV": 4.41, "band_gap_with_spin_orbit_eV": 4.11, "magnetic_order": "none"}, "notes_on_the_results": {"on_the_method": {"known_error": "In our tests on ten ionic halides to which it gave 4 to 6 eV, HSE06 was 1.1 to 2.6 eV narrower than the measured band gap."}}, "run_times": {"this_property": ["HSE06 single point with band energies (12 atoms, 12 k-points, bands at 3 k-points): 9 s on 16 vCPUs (AMD EPYC).", "HSE06 single point (12 atoms, 8 k-points): 6 s on 16 vCPUs (AMD EPYC).", "HSE06+SOC single point (12 atoms, 8 k-points): 40 s on 16 vCPUs (AMD EPYC).", "Together these used 15 vCPU-minutes."]}}